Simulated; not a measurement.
{"film": "amorphous In–Ga–Zn oxide (In:Ga:Zn = 1:2:1)", "defect": "none", "method": "Plane-wave PAW DFT in VASP 6.6.1, with the potentials In_d, Ga_d_GW, Zn, O and H, at 450 eV, in a periodic amorphous cell of about 72 metal atoms, made self-consistent at the one k-point (¼, ¼, ¼). Each run begins with a rough one in PBEsol, which in a charged cell gives a BRMIX warning, as it starts from neutral atoms. Every run is a single point at a structure that r²SCAN relaxed in our DFT code, in a cell that a learned potential had quenched. r²SCAN and LAK are meta-GGAs, and HSE06 is a screened hybrid. A shift is a core electron's binding energy, as XPS sees it, less its element's mean in the perfect cell. An initial-state shift has no hole, and is that of the depth of r²SCAN's 1s level, for the metals too. A shift with the hole comes from the cost in total energy of taking an electron from one atom's O 1s, In 3d, Ga 2p or Zn 2p shell and out of the cell, while the valence electrons relax, without spin, and the atoms and the other core electrons are held. That cost less the 1s level's depth is set against its mean over eight O, or two atoms of that metal, drawn at random from the perfect cell, and the difference is added to the initial-state shift. So a cell's drawn atoms of one element have the same mean shift in every method, and the methods' agreement on the metals is partly by construction. The crystals were relaxed in r²SCAN in VASP, and then run likewise. In, Ga and Zn count as bonded to O within 2.65, 2.35 and 2.5 Å, and to H within 2.45, 2.2 and 2.25, and H to O within 1.3.", "film's_making": "The film is modelled by 8 cubic, periodic and stoichiometric cells of 171 atoms, with no surface and no hydrogen of their own. A learned potential cooled each from a melt, at 10 K/ps from 1,900 to 700 K, at no pressure. r²SCAN relaxed the cells to zero pressure, though a cube keeps a shear stress of about 1 GPa, and aged them: it put a vacancy (neutral, and +2) or a proton at each O, or a hydride beside each metal atom, relaxed, undid that and relaxed again, and kept any form that was over 0.04 eV lower with no O–O or metal–metal bond. A wider search can still find lower ones. A sputtered or ALD film isn't made so, and its structure may differ.", "known_errors": "An initial-state shift can have the wrong sign beside a defect: in our first 450 or so defects, r²SCAN's hole added 0.4 to 1.0 eV at a hydroxyl, and took 0.3 to 1.0 eV from a metal with trapped electrons, 0.2 ± 0.1 from a hydride's metal and 0.1 ± 0.2 from an O beside a vacancy. Beside a charged defect that was alone, with no free carriers, the shifts would be roughly 0.2 eV higher for each positive charge and lower for each negative one, which can be 100% of them, and that isn't added. The few drawn atoms leave the zero of the shifts with a hole unsure by about 0.04 eV, or 8% of a shift of 0.5 eV. In five defects' cells, a cutoff of 600 eV or four k-points moved r²SCAN's shifts by at most 0.01 eV, or 2% of their mean size. Between gases, such shifts were within about 5% of those of PySCF with all electrons, though each metal had only two or three gases. No larger cell was tried, and no second code has repeated a film.", "lab_check": "Against hydroxyls' measured O 1s shifts in eight crystalline hydroxides and oxyhydroxides, r²SCAN's were 14% (0.16 eV) off on average, mostly too small, which passes our bar of 25%. LAK's and HSE06's were 12% off. In amorphous InGaZnO₄, ZnGa₂O₄ and ZnAl₂O₄, seven separations of O 1s from a metal's line, less the same in that metal's own oxide, were 92% (0.23 eV) off in r²SCAN, which misses that bar, though the sources themselves scatter by 0.1 to 0.3 eV. The shifts of metal–metal bonds in GaSe and InSe had the right sign and were 33% too small, but are too few for a test. No shift at a vacancy or a hydride was checked.", "series": "XPS shifts: perfect cells of amorphous In–Ga–Zn oxide (In:Ga:Zn = 1:2:1)", "cell": {"name": "cell 1", "atoms": "In18 Ga36 Zn18 O99", "side_Å": 12.86, "film's_density_g/cm³": 5.66}, "atoms": [{"line": "In 3d of atom 7", "neighbours": "O at 2.09, 2.13, 2.14, 2.16, 2.20 and 2.24 Å; nearest metal In at 3.09 Å", "initial-state_shift_in_r²SCAN_eV": -0.62, "shift_with_the_hole_eV": {"r²SCAN": -0.56, "LAK": -0.56, "HSE06": -0.58}}, {"line": "In 3d of atom 11", "neighbours": "O at 2.08, 2.13, 2.15, 2.16 and 2.27 Å; nearest metal In at 3.21 Å", "initial-state_shift_in_r²SCAN_eV": 0.15, "shift_with_the_hole_eV": {"r²SCAN": 0.09, "LAK": 0.09, "HSE06": 0.11}}, {"line": "Ga 2p of atom 33", "neighbours": "O at 1.79, 1.86, 1.86 and 1.90 Å; nearest metal In at 3.11 Å", "initial-state_shift_in_r²SCAN_eV": 0.0, "shift_with_the_hole_eV": {"r²SCAN": 0.0, "LAK": 0.01, "HSE06": 0.01}}, {"line": "Ga 2p of atom 53", "neighbours": "O at 1.82, 1.85, 1.88 and 1.91 Å; nearest metal Ga at 2.74 Å", "initial-state_shift_in_r²SCAN_eV": 0.09, "shift_with_the_hole_eV": {"r²SCAN": 0.08, "LAK": 0.08, "HSE06": 0.08}}, {"line": "Zn 2p of atom 56", "neighbours": "O at 1.86, 1.96, 2.05, 2.21 and 2.31 Å; nearest metal Ga at 2.84 Å", "initial-state_shift_in_r²SCAN_eV": -0.13, "shift_with_the_hole_eV": {"r²SCAN": -0.16, "LAK": -0.15, "HSE06": -0.18}}, {"line": "Zn 2p of atom 67", "neighbours": "O at 1.93, 1.99, 2.00 and 2.01 Å; nearest metal Ga at 3.03 Å", "initial-state_shift_in_r²SCAN_eV": 0.04, "shift_with_the_hole_eV": {"r²SCAN": 0.07, "LAK": 0.06, "HSE06": 0.09}}, {"line": "O 1s of atom 81", "neighbours_(and_how_many_O_each_metal_has)": "Ga at 1.85 Å (4 O), Ga at 1.86 Å (5 O), In at 2.23 Å (6 O)", "initial-state_shift_in_r²SCAN_eV": -0.21, "shift_with_the_hole_eV": {"r²SCAN": -0.21, "LAK": -0.22, "HSE06": -0.21}}, {"line": "O 1s of atom 86", "neighbours_(and_how_many_O_each_metal_has)": "Ga at 1.84 Å (4 O), Ga at 1.85 Å (4 O), Zn at 1.99 Å (4 O)", "initial-state_shift_in_r²SCAN_eV": 0.1, "shift_with_the_hole_eV": {"r²SCAN": 0.23, "LAK": 0.22, "HSE06": 0.21}}, {"line": "O 1s of atom 104", "neighbours_(and_how_many_O_each_metal_has)": "Zn at 1.93 Å (4 O), In at 2.04 Å (5 O), In at 2.20 Å (6 O)", "initial-state_shift_in_r²SCAN_eV": -0.21, "shift_with_the_hole_eV": {"r²SCAN": -0.52, "LAK": -0.54, "HSE06": -0.53}}, {"line": "O 1s of atom 106", "neighbours_(and_how_many_O_each_metal_has)": "Ga at 1.80 Å (4 O), In at 2.14 Å (6 O), In at 2.15 Å (5 O)", "initial-state_shift_in_r²SCAN_eV": -0.38, "shift_with_the_hole_eV": {"r²SCAN": -0.38, "LAK": -0.36, "HSE06": -0.4}}, {"line": "O 1s of atom 140", "neighbours_(and_how_many_O_each_metal_has)": "Ga at 1.80 Å (4 O), Ga at 1.87 Å (4 O), Ga at 1.91 Å (5 O)", "initial-state_shift_in_r²SCAN_eV": 0.66, "shift_with_the_hole_eV": {"r²SCAN": 0.93, "LAK": 0.93, "HSE06": 0.96}}, {"line": "O 1s of atom 156", "neighbours_(and_how_many_O_each_metal_has)": "Ga at 1.85 Å (4 O), Ga at 1.87 Å (4 O), In at 2.14 Å (5 O)", "initial-state_shift_in_r²SCAN_eV": 0.56, "shift_with_the_hole_eV": {"r²SCAN": 0.65, "LAK": 0.67, "HSE06": 0.68}}, {"line": "O 1s of atom 160", "neighbours_(and_how_many_O_each_metal_has)": "Ga at 1.84 Å (5 O), Ga at 1.85 Å (4 O), Zn at 2.16 Å (5 O), Zn at 2.44 Å (5 O)", "initial-state_shift_in_r²SCAN_eV": -0.14, "shift_with_the_hole_eV": {"r²SCAN": -0.11, "LAK": -0.13, "HSE06": -0.12}}, {"line": "O 1s of atom 170", "neighbours_(and_how_many_O_each_metal_has)": "In at 2.07 Å (6 O), In at 2.09 Å (6 O), In at 2.12 Å (5 O)", "initial-state_shift_in_r²SCAN_eV": -0.64, "shift_with_the_hole_eV": {"r²SCAN": -0.84, "LAK": -0.84, "HSE06": -0.86}}], "initial-state_shifts_of_all_its_atoms_in_r²SCAN_eV": {"In": {"atoms": 18, "standard_deviation": 0.39, "least": -0.62, "most": 0.89, "mean_by_neighbours,_where_three_or_more_have_them": {"the 10 with 5 O": 0.16, "the 8 with 6 O": -0.21}}, "Ga": {"atoms": 36, "standard_deviation": 0.19, "least": -0.31, "most": 0.42, "mean_by_neighbours,_where_three_or_more_have_them": {"the 18 with 4 O": -0.02, "the 17 with 5 O": 0.0}}, "Zn": {"atoms": 18, "standard_deviation": 0.23, "least": -0.33, "most": 0.54, "mean_by_neighbours,_where_three_or_more_have_them": {"the 12 with 4 O": 0.03, "the 6 with 5 O": -0.07}}, "O": {"atoms": 99, "standard_deviation": 0.34, "least": -0.94, "most": 0.74, "mean_by_neighbours,_where_three_or_more_have_them": {"the 11 with Ga2Zn": -0.09, "the 3 with Ga2Zn2": -0.04, "the 8 with Ga3": 0.14, "the 3 with Ga3Zn": -0.01, "the 3 with GaZn3": -0.21, "the 8 with In2Ga": -0.3, "the 4 with In2Ga2": 0.24, "the 3 with In2GaZn": 0.02, "the 14 with InGa2": 0.15, "the 9 with InGa2Zn": 0.11, "the 3 with InGa3": 0.08, "the 10 with InGaZn": -0.32, "the 7 with InGaZn2": 0.3}}}, "mean_binding_energy_of_O_1s_less_a_metal_line's,_less_the_same_in_its_crystalline_oxide_eV": {"In 3d, against In₂O₃": {"r²SCAN": 0.2, "LAK": 0.21, "HSE06": 0.18}, "Ga 2p, against β-Ga₂O₃": {"r²SCAN": -0.2, "LAK": -0.16, "HSE06": -0.21}, "Zn 2p, against ZnO": {"r²SCAN": -0.23, "LAK": -0.2, "HSE06": -0.18}}, "mean_seconds_for_one_hole_on_16_vCPUs,_with_the_last_two_starting_from_r²SCAN's_orbitals": {"the start in PBEsol": 279, "r²SCAN": 459, "LAK": 464, "HSE06": 2856}, "run_times": ["r²SCAN ground state, with core levels and field gradients, in VASP (171 atoms): 694 s on 16 vCPUs (AMD EPYC).", "single points with a core hole in r²SCAN, then LAK, then HSE06, in VASP, 14 runs (171 atoms): 2,950 to 6,061 s each on 16 vCPUs (AMD EPYC, Intel Xeon).", "LAK ground state, with core levels and field gradients, in VASP (171 atoms): 845 s on 16 vCPUs (AMD EPYC).", "HSE06 ground state, with core levels and field gradients, in VASP (171 atoms): 4,499 s on 16 vCPUs (AMD EPYC)."]}